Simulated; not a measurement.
{"formula": "Sr2CaMg6", "space_group": "P6/mmm", "property": "Bader charges", "method": {"name": "r²SCAN, with Bader's analysis of the density", "program": "our DFT code", "known_error": "In our tests on over 100 crystals, our DFT code's and VASP's mean charges of an element differed by 0.01 e in the median, and by about 0.3 e at most, in perchlorates, where our DFT code's match a calculation with all the electrons."}, "notes": ["A Bader charge is not an oxidation state: in a salt it's usually smaller, and in an alloy it also counts how the atoms share the space.", "Our own script averages the atoms' charges, and gives any maximum of the density on a bond between two like atoms of a non-metal or metalloid to those atoms.", "Electrons between the atoms, as in an electride, count as an atom's unless the density has a maximum there."], "structure": {"cell": {"a": 9.381, "c": 3.716}, "sites": [["Sr", "2c", "1/3", "2/3", 0], ["Ca", "1a", 0, 0, 0], ["Mg", "6k", 0.3288, 0, 0.5]], "relaxed_in": "r²SCAN", "starting_structure": "a calculated one from the Alexandria database"}, "values": {"mean_charges_e": {"Sr": 1.15, "Ca": 1.25, "Mg": -0.59}, "mean_basin_volumes_Å3": {"Sr": 23.9, "Ca": 18.4, "Mg": 36.2}}, "ground_state": {"method": "r²SCAN", "program": "our DFT code", "energy_above_hull_meV_per_atom": 111, "magnetic_order": "none"}, "run_times": {"this_property": ["Our DFT code, r²SCAN single point with Bader charges (9 atoms, 351 k-points): 43 s on 4 vCPUs (Intel Xeon)."]}}